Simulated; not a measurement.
{"formula": "AgCu2PdCl8", "space_group": "P2/m", "property": "relaxed structure and formation energy", "method": {"name": "r²SCAN+rVV10", "program": "dft", "known_error": "On layered crystals in our tests, it missed measured formation enthalpies by 0.08 eV per atom and volumes by 1.9% on average. Its competing phases and elements may have used any of our builds. Put on one zero, their energies agreed within 0.13 meV per atom in nine of ten, but about one magnetic run in fifty ended in another state."}, "notes": ["The hull is built from a list of measured and predicted phases of these elements, in the same method. Most of those were relaxed by a learned potential and then loosely by DFT, which in a few left the potential's cell as it was.", "In our tests the cohesive energies of 22 transition metals missed by 0.4 eV per atom on average, and a compound carries its elements' errors in proportion.", "The states at the Fermi level are averaged over about 0.1 eV.", "A label such as Cl1 counts that element's sites, in the structure's order.", "Our list of phases has no other structure of this formula, so none was compared.", "r²SCAN binds monovalent Cu in halides too weakly against divalent Cu and the metal, by 0.3 to 0.5 eV for each Cu atom in our tests against measurement. So it makes the real CuCl, CuBr and CuI unstable, and halides with less Cu too stable.", "Without a U, r²SCAN+rVV10 can turn an insulating oxide or halide with moments into a metal.", "r²SCAN+rVV10 can give a metal moments that are too large, or that the real one lacks, and can choose the wrong order."], "caution": "Some of these results are doubtful; see the notes after them.", "structure": {"cell": {"a": 5.912, "b": 6.772, "c": 6.741, "beta": 89.15}, "sites": [["Ag", "1a", 0, 0, 0], ["Cu", "2l", 0.5, 0.2519, 0.5], ["Pd", "1b", 0, 0.5, 0], ["Cl", "2m", 0.285, 0, 0.3733], ["Cl", "2n", 0.2842, 0.5, 0.3746], ["Cl", "4o", 0.2387, 0.2634, 0.8642]], "relaxed_in": "r²SCAN+rVV10", "before_relaxation": {"source": "a calculated one from the Alexandria database", "space_group": "P2/m", "cell": {"a": 6.89, "b": 6.851, "c": 6.991, "beta": 93.36}, "sites": [["Ag", "1a", 0, 0, 0], ["Cu", "2l", 0.5, 0.2504, 0.5], ["Pd", "1b", 0, 0.5, 0], ["Cl", "2m", 0.3367, 0, 0.3427], ["Cl", "2n", 0.3379, 0.5, 0.342], ["Cl", "4o", 0.1704, 0.267, 0.8366]]}}, "values": {"formation_energy_eV_per_atom": -0.698, "energy_above_hull_meV_per_atom": 44, "cohesive_energy_eV_per_atom": 2.9, "band_gap_eV": 0.0, "states_at_fermi_level_per_eV_per_atom": 0.29, "unenhanced_sommerfeld_coefficient_mJ_per_K2_per_mol_of_atoms": 0.69, "density_g_per_cm3": 3.85, "volume_Å3_per_atom": 22.48, "magnetic_order": "antiferromagnetic", "kind_of_order_is_decided_in_this_method": false, "net_moment_μB_per_formula_unit": 0.0, "dimensions_of_bonding": 2, "is_polar": false, "nearest_neighbours_Å": {"Cu–Cl": 2.28, "Pd–Cl": 2.31, "Ag–Cl": 2.44}, "neighbours": {"Ag": "6 Cl (4 at 2.44 and 2 at 3.05 Å) [AgCl₆ octahedron, uneven bonds, angles 86 to 94°]", "Cu": "6 Cl (2 at 2.28, 2 at 2.30 and 2 at 2.88 Å) [CuCl₆ octahedron, uneven bonds, angles 84 to 95°]", "Pd": "6 Cl (4 at 2.31 and 2 at 3.05 Å) [PdCl₄ square]", "Cl1": "2 Cu at 2.30 Å (96° apart) and 1 Ag at 3.05 Å", "Cl2": "2 Cu at 2.28 Å (95° apart) and 1 Pd at 3.05 Å", "Cl3": "1 Pd at 2.31 Å, 1 Ag at 2.44 Å (Pd–Cl–Ag 91°) and 1 Cu at 2.88 Å"}, "shortest_distances_of_other_pairs_Å": {"Cu–Cu": 3.36, "Ag–Pd": 3.39}, "lowest_mixture_of_other_formulas": [{"formula": "CuCl2", "space_group": "C2/m", "share_of_atoms": 0.5, "formation_energy_eV_per_atom": -0.804, "structure_is_from": "the Materials Project"}, {"formula": "Ag2PdCl6", "space_group": "Pnnm", "share_of_atoms": 0.375, "formation_energy_eV_per_atom": -0.67, "structure_is_from": "OQMD"}, {"formula": "PdCl2", "space_group": "P2_1/c", "share_of_atoms": 0.125, "formation_energy_eV_per_atom": -0.712, "structure_is_from": "the Materials Project"}], "energy_above_that_mixture_meV_per_atom": 44}, "notes_on_the_results": {"notes": ["DFT reaches this structure both by itself and after a learned potential has taken the relaxation's first steps. No distortion of lower symmetry was looked for, except any that an order of spins or orbitals brings, so the crystal may be unstable against one.", "The crystal's relaxation moved far from the starting structure.", "Through its 6 Cl, Ag shares edges with 2 Pd, and corners with 8 Cu. Through its 6 Cl, Cu shares edges with 2 Cu, and corners with 4 Ag and 4 Pd. Through its 6 Cl, Pd shares edges with 2 Ag, and corners with 8 Cu.", "The strongest bonds, judged by their lengths, form layers, and the shortest contact between those is Ag–Cl at 3.05 Å.", "The formation energy is relative to fcc Ag, fcc Cu, fcc Pd (ferromagnetic in r²SCAN+rVV10, unlike the real metal; the moments lower that metal by about 10 meV per Pd atom) and Cl₂ molecules.", "The magnetic order is undecided, since the lowest states are too close to rank with confidence.", "Any gap is under 0.05 eV. Its Fermi level lies about 0.2 eV below a gap of about 0.3 eV, with 2 holes between them for every 24 atoms."]}, "run_times": {"relaxation_and_ground_state": ["The learned potential PET-MAD, first guess at the structure, which DFT may not use (12 atoms): 13 s on 4 vCPUs (AMD EPYC).", "r²SCAN+rVV10 single point, 3 runs (12 atoms): from 15 s (72 k-points, light settings) to 48 s (36 k-points, spin-polarised) on 4 vCPUs (Intel Xeon), summing to 1.7 min.", "r²SCAN+rVV10 single point, 25 runs (spin-polarised, light settings): from 8 s (12 atoms, 72 k-points) to 66 s (24 atoms, 45 k-points) on 16 vCPUs (Intel Xeon), summing to 8.2 min.", "r²SCAN+rVV10 relaxation, 11 runs (spin-polarised): from 25 s (12 atoms, 48 k-points, 8 steps) to 4.6 min (24 atoms, 180 k-points, 2 steps) on 16 vCPUs, summing to 16 min.", "r²SCAN+rVV10 single point with band energies (24 atoms, 180 k-points, bands at 128 k-points, spin-polarised): 2.9 min on 16 vCPUs (Intel Xeon).", "Together these used 7.3 vCPU-hours."]}}